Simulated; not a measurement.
{"property": "XPS core-level shifts at a defect", "host": "β-Ga₂O₃", "formula": "Ga2O3", "space_group": "C2/m", "defect": "C on a site of O next to an interstitial Li", "symbol": "C_O–Li_i(-1)", "charge": -1, "series": ["Core-level shifts of C in β-Ga₂O₃", "Core-level shifts of Li in β-Ga₂O₃", "Core-level shifts of the host's atoms around a guest on a site of O next to an interstitial Li in β-Ga₂O₃"], "method": "Every value is calculated by DFT, and not measured, in the plane-wave PAW program VASP 6.6.1. The cell has 170 sites, on a lattice from r²SCAN in our DFT code, with one mean-value k-point, a cutoff of 410 eV, a finer grid for the density than usual and the PAW files C, Ga_d_GW, Li_GW and O. The start is the lowest state of this charge in an earlier search of many sites, shapes and spins, in r²SCAN and HSE06. Its relaxation is in the meta-GGA r²SCAN, as a closed shell. That state's bonds, charges and core levels are used to choose at most three atoms, within 5.5 Å of the defect. On that structure, r²SCAN, the screened hybrid HSE06 and the GGA PBEsol give each one's binding energy as the difference of two total energies (ΔSCF), without and with a whole core hole. Its electron leaves the cell, the valence electrons relax, and the atoms and the other core electrons are held. The hole has no spin, and there is no spin–orbit coupling. Such an energy holds a constant of the PAW file, so only its shift is given, from a reference in the same supercell. Our own code aligns each cell with the perfect one by its far atoms' core levels, and takes out the potential of a charged defect's images, as Kumagai and Oba's point charges (Phys. Rev. B 89, 195205) in the crystal's calculated static permittivity. Bader charges are from critic2, with the smooth valence density summed in the whole density's basins, so they can differ from all-electron ones. The warm-ups start from neutral atoms' density, which in a charged cell draws a harmless warning from VASP's mixer (BRMIX).", "definitions": "A positive shift is to a higher binding energy. It's that between two peaks of one sample, with one Fermi level, in the limit of few defects. A defect that moves the Fermi level also moves all the peaks together, which isn't counted. A charged defect's own potential is counted, with no screening by free carriers or by a nearby defect of the other sign. The initial-state part is from the Kohn–Sham core level in the ground state, and the screening part is the rest, which is negative where the electrons screen the hole better than at the reference. The final state is the one that an SCF with a closed shell reached, and there are no satellites, widths or intensities. Few atoms lie beside a dilute defect, so a shift doesn't show that its peak could be seen. A small v is a vacancy.", "lab_check": "This method missed its lab check, whose mark was a mean miss of 25%. On 36 shifts of a host's atom with one or two known bonds changed, r²SCAN's mean miss was 0.63 eV, or 56% of the measured shifts' mean size (59% in HSE06 and 52% in PBEsol). Of the 34 that were measured at 0.3 eV or more, it gave 33 the right sign and 1 almost no shift, but it gave the smaller shift of Si–H in silicon the wrong sign. All are lines of O, C, Si, Ge or As, so no metal's line was checked, and none was measured at a lone defect in a bulk crystal. They are of the same bond at a surface, at an interface or in a film, where its strain, screening and charge differ. Our shift was too large in 13 of the 14 where our defect was charged (mostly O–H), and too small in 15 of the 22 where it was neutral. On 6 shifts between two forms of a guest, mostly in heavily doped or implanted samples, r²SCAN's mean miss was 2.55 eV (89%), with every sign right. Most of that miss is from two shifts in SiO₂ between forms of opposite charge, which it made about 2.5 times too large.", "known_error": "In our tests in r²SCAN, a cell about twice as large moved 35 shifts at 16 charged defects by a mean 0.02 eV (1.5% of their mean size) and at most 0.08, and 12 shifts at 6 neutral ones by a mean 0.04 eV (6%) and at most 0.15, at a deep defect in silicon. A cutoff of 600 eV with harder PAW files for the light elements moved 20 shifts by a mean 0.01 eV (0.7%). Like atoms' core levels in the perfect cells differ by up to 0.04 eV, and mostly by under 0.01, so a shift of under 0.1 eV means little. Searching 61 defects again, with three times the random moves, found a lower state at 7 of their 183 stable charges (4%).", "lines": [{"line": "C 1s", "atom": "C1", "which": "the defect's own C", "neighbours_in_r²SCAN": "4 Ga at 1.89 to 1.98 Å and 1 Li at 2.21 Å", "Bader_charge_in_r²SCAN_e": -1.58, "against": "the line of C_i(+4) in the same crystal", "note": "With the hole in the reference the lowest empty level lies only 0.03 eV in r²SCAN above the highest filled one, at this k-point, and the far atoms feel only part of the charge that they do of a hole in the perfect crystal (50% in r²SCAN). So some charge may have fallen towards that hole, or another final state may lie close by, and this shift is less sure.", "shift_eV": {"r²SCAN": -11.37, "HSE06": -11.88}, "no_value": {"PBEsol": "Its reference gave no value. With the core hole, the far atoms feel about half of the usual charge or less, by a rough test of ours. So unless a filled defect level is only polarised, the valence band may have given the defect much of an electron, leaving a hole spread over the cell, whose energy this cell can't give."}, "agreement_between_methods": "The two methods agree on the sign. They span 0.51 eV, or 4% of their mean size.", "parts_in_r²SCAN_eV": {"initial_state": -10.11, "screening": -1.26}, "alignment_and_images_included_in_r²SCAN_eV": -1.49, "reference_sites_in_r²SCAN": [{"neighbours": "3 O at 1.29 to 1.30 Å", "Bader_charge_e": 2.3}]}, {"line": "Li 1s", "atom": "Li2", "which": "the defect's own Li", "neighbours_in_r²SCAN": "3 O at 1.80 to 1.89 Å, 1 C at 2.21 Å and 2 Ga at 2.25 to 2.30 Å", "Bader_charge_in_r²SCAN_e": 0.82, "against": "the line of Li_Ga(-2) in the same crystal", "shift_eV": {"r²SCAN": 0.77, "HSE06": 0.72, "PBEsol": 0.73}, "agreement_between_methods": "The three methods agree on the sign. They span 0.05 eV, or 7% of their mean size.", "parts_in_r²SCAN_eV": {"initial_state": 1.43, "screening": -0.66}, "alignment_and_images_included_in_r²SCAN_eV": 0.4, "reference_sites_in_r²SCAN": [{"neighbours": "6 O at 1.98 to 2.26 Å", "Bader_charge_e": 0.87}]}, {"line": "Ga 2p", "atom": "Ga7", "which": "the Ga whose bonds the defect changes most, or one of several such, which is on or near a site of its own, 2.0 Å from the nearest part of the defect", "neighbours_in_r²SCAN": "5 O at 1.92 to 2.20 Å, 1 C at 1.97 Å and 1 Li at 2.25 Å", "Bader_charge_in_r²SCAN_e": 1.77, "against": "the line of Ga on the same kind of site in the perfect crystal", "shift_eV": {"r²SCAN": -0.91, "HSE06": -0.97, "PBEsol": -0.85}, "shift_from_the_mean_line_of_all_its_sites_eV": {"r²SCAN": -0.96, "HSE06": -1.01, "PBEsol": -0.92}, "agreement_between_methods": "The three methods agree on the sign. They span 0.12 eV, or 13% of their mean size.", "parts_in_r²SCAN_eV": {"initial_state": -0.57, "screening": -0.34}, "alignment_and_images_included_in_r²SCAN_eV": -0.28, "reference_sites_in_r²SCAN": [{"share": 0.5, "neighbours": "4 O at 1.84 to 1.87 Å", "Bader_charge_e": 1.91, "shift_from_the_mean_eV": 0.04}, {"is_this_atom's": true, "share": 0.5, "neighbours": "6 O at 1.94 to 2.08 Å", "Bader_charge_e": 2.0, "shift_from_the_mean_eV": -0.04}]}], "structure_in_r²SCAN": {"shape": "One C lies on a 4-fold site of O, with 4 Ga at 1.89 to 1.98 Å and 1 Li at 2.21 Å. One Li lies between the sites, with 3 O at 1.80 to 1.89 Å, 1 C at 2.21 Å and 2 Ga at 2.25 to 2.30 Å. Those two atoms are 2.21 Å apart. The site of O that holds C is of kind 1 of 3, which has 4 Ga at 1.87 to 2.07 Å in the perfect crystal.", "largest_force_eV_per_Å": 0.03, "triplet_above_the_closed_shell_at_this_structure_and_k_point_eV": 2.37, "nearest_and_most_shifted_atoms": {"columns": "atom, x, y and z (Å from the defect's middle), Bader charge (e), and initial-state shift (eV; C 1s, Ga 2p, Li 1s and O 1s) from its own site in the perfect crystal, or for one of the defect's own atoms from its reference", "rows": ["C1 0.255 0.001 1.078 -1.58 -10.11", "Li2 -0.255 -0.001 -1.077 +0.82 +1.43", "O3 1.323 0.013 -1.942 -1.35 -0.35", "O4 -1.302 -1.549 -0.845 -1.34 -0.59", "O5 -1.302 1.550 -0.847 -1.34 -0.57", "Ga6 1.793 0.012 -0.022 +1.62 -0.70", "Ga7 -1.672 0.002 0.670 +1.77 -0.57", "Ga8 0.198 1.435 2.445 +1.79 -0.89", "Ga9 0.198 -1.432 2.446 +1.79 -0.89", "Ga10 -1.788 1.563 -2.605 +1.88 -0.22", "Ga11 -1.786 -1.572 -2.605 +1.89 -0.24", "O12 -0.291 0.004 3.757 -1.31 -0.89", "O13 -1.876 -1.628 1.814 -1.32 -0.69", "O14 -1.879 1.636 1.807 -1.32 -0.69", "O15 2.129 -1.524 2.897 -1.31 -0.56", "O16 2.130 1.533 2.892 -1.31 -0.56"]}, "references": {"C_i(+4)": "One C lies between the sites, with 3 O at 1.29 to 1.30 Å. Of the host's other atoms, these have drawn apart: Ga–O from 1.94 to 2.81 Å and Ga–O from 1.94 to 2.80 Å.", "Li_Ga(-2)": "One Li lies on a 6-fold site of Ga, with 6 O at 1.98 to 2.26 Å. The site of Ga that holds Li is of kind 2 of 2, which has 6 O at 1.94 to 2.07 Å in the perfect crystal."}, "primitive_cell_Å": ["0.0000 3.0398 0.0000", "-1.3888 0.0000 5.6410", "6.1283 -1.5199 0.0022"], "supercell_matrix": [[-2, -2, -1], [-4, 1, 0], [1, -1, -2]], "nearest_image_Å": 12.6}, "run_times": ["r²SCAN relaxation in VASP, with core levels and a triplet's single point, 3 runs (170 to 171 atoms): 1,684 to 2,735 s each on 16 vCPUs (AMD EPYC, Intel Xeon).", "r²SCAN relaxation of the perfect cell in VASP, with core levels (170 atoms): 1,010 s on 16 vCPUs (AMD EPYC).", "r²SCAN single point in VASP, and its Bader charges in critic2, 4 runs (170 to 171 atoms): 530 to 634 s each on 16 vCPUs (AMD EPYC).", "r²SCAN single points without a core hole and with each, in VASP, from a semilocal warm-up, 5 runs (170 to 171 atoms): 1,488 to 2,211 s each on 16 vCPUs (AMD EPYC, Intel Xeon).", "HSE06 single point without a core hole, in VASP, from a semilocal warm-up, 4 runs (170 to 171 atoms): 1,818 to 2,828 s each on 16 vCPUs (AMD EPYC, Intel Xeon).", "HSE06 single point with a core hole, in VASP, from a semilocal warm-up, 10 runs (170 to 171 atoms): 2,048 to 4,410 s each on 16 vCPUs (AMD EPYC, Intel Xeon).", "PBEsol single points without a core hole and with each, in VASP, from a semilocal warm-up, 5 runs (170 to 171 atoms): 421 to 1,962 s each on 16 vCPUs (AMD EPYC, Intel Xeon).", "PBEsol single point without a core hole, in VASP, from a semilocal warm-up (170 atoms): 371 s on 16 vCPUs (AMD EPYC)."]}